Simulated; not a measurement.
{"formula": "Ba2Mg(BO3)2", "space_group": "R-3m", "property": "effective masses", "method": {"name": "r²SCAN without spin–orbit coupling or phonons, as the bare bands' conductivity masses, averaged over each edge's carriers at 300 K", "program": "The DFT code and BoltzTraP2 26.3.1", "known_error": "In our tests against HSE06 with spin–orbit coupling, r²SCAN's mean masses were 8% off for the electrons of 12 semiconductors and 13% off for the holes of nine, which were mostly too light."}, "notes": ["A carrier's mass is the harmonic mean over directions.", "The distance to the next band is the least at one k-point, among the states within 0.1 eV of the edge.", "Coordinates of k are in the reciprocal axes of the conventional cell.", "The remaining notes are on the crystal's structure and ground state.", "The gap in r²SCAN is typically 20 to 30% too narrow, by our tests."], "caution": "Some of these results are doubtful; see the notes after them.", "structure": {"cell": {"a": 5.352, "c": 16.565}, "sites": [["Ba", "6c", 0, 0, 0.2238], ["Mg", "3a", 0, 0, 0], ["B", "6c", 0, 0, 0.4101], ["O", "18h", 0.1495, 0.8505, 0.5908]], "relaxed_in": "r²SCAN", "starting_structure": "a calculated one from the Open Quantum Materials Database"}, "values": {"electron_mass_mₑ": 1.0, "electron_masses_by_direction_mₑ": {"in the ab plane": 1.4, "along c": 0.63}, "electron_density_of_states_mass_mₑ": 2.9, "effective_density_of_conduction_states_at_300_K_per_cm3": 1.2e+20, "conduction_bottom_at": "near k = (0.15, 0, 0.02)", "distance_to_the_next_conduction_band_eV": 0.01, "hole_mass_mₑ": 1.6, "hole_masses_by_direction_mₑ": {"in the ab plane": 1.1, "along c": 7.0}, "hole_density_of_states_mass_mₑ": 1.9, "effective_density_of_valence_states_at_300_K_per_cm3": 6.5e+19, "valence_top_at": "Γ", "distance_to_the_next_valence_band_eV": 0.23}, "ground_state": {"method": "r²SCAN", "program": "dft", "energy_above_hull_meV_per_atom": 0, "magnetic_order": "none"}, "notes_on_the_results": {"notes": ["The conduction band comes within 0.02 eV of its bottom at a point near k = (0.15, 0.01, 0.02) too.", "HSE06 puts the conduction bottom at Γ, so the electrons' masses may differ from these.", "The remaining notes are on the crystal's structure and ground state.", "The crystal's relaxation began in space group C2/m with 11 atoms in the primitive cell, and ended within 0.03 Å of the higher symmetry of space group R-3m."]}, "run_times": {"this_property": ["r²SCAN single point with band energies, 2 runs (11 atoms, 72 k-points): 8 s (bands at 1 k-point) and 13 s (bands at 113 k-points) on 4 vCPUs (AMD EPYC).", "r²SCAN single point with band energies, 4 runs (11 atoms, 72 k-points): from 8 s (bands at 250 k-points) to 19 s (bands at 320 k-points) on 16 vCPUs (AMD EPYC), summing to 57 s.", "BoltzTraP2, band interpolation and Boltzmann transport (11 atoms, 7 bands, 614 irreducible k-points): 10 s on 4 vCPUs (Intel Xeon).", "Together these used 17 vCPU-minutes."]}}